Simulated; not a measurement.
{"formula": "Sr2Pd2Cu15", "space_group": "R-3m", "property": "optical response and colour of a metal", "method": {"name": "r²SCAN", "program": "dft", "known_error": "In our tests on 21 metals, its reflectance near 633 nm missed the measured one by 4 percentage points in the median, but by 19 to 28 in copper, TiN and AuAl₂, and in an earlier test by 38 in VN."}, "notes": ["The spectrum is that of independent particles, without local fields or spin–orbit coupling. The free electrons' damping isn't calculated, but taken as 0.1 eV. The transitions between bands are smeared by 0.1 eV, and their lifetimes, which would smooth peaks and dips, are left out.", "A reflectance is a flat surface's at normal incidence, and the colour is that of its mirror reflection in daylight. They and ε are means over polarisations. The film is free-standing and has that mean ε, and the sunlight is AM1.5G. The sphere is far smaller than the wavelength, and a value for a range is a mean over photon energy.", "r²SCAN puts the filled d bands of Cu too high, so any transitions from them begin too low, in a true metal by some tenths of an eV.", "The lowest plasmon is taken as the first energy at which ε₁ rises through zero with an ε₂ under 2, or under 5 if that zero is sharp. The strongest peak of energy loss can lie far higher."], "values": {"unscreened_plasma_energy_of_free_electrons_eV": 4.95, "least_unscreened_plasma_energy_over_polarisations_eV": 4.62, "polarisation_of_plasmon_and_onset": "along c", "lowest_plasmon_eV": 7.7, "interband_onset_eV": null, "reflectance_percent": {"450 nm": 54, "550 nm": 58, "633 nm": 62, "650 nm": 63}, "permittivity_at_633_nm": {"ε1": -8.4, "ε2": 13}, "interband_ε2": {"0.5 eV": 85, "0.75 eV": 44, "1 eV": 28, "1.25 eV": 22, "1.5 eV": 19, "2 eV": 13, "3 eV": 11, "5 eV": 4.1}, "plasmonic_quality_−ε1/ε2_at_633_nm": 0.62, "colour_CIELAB": {"L*": 81, "a*": 2, "b*": 4, "C*": 4}, "sunlight_absorbed_by_an_opaque_piece_percent": 31, "daylight_through_a_10_nm_film_percent": 32, "width_of_hyperbolic_range_eV": 0.0, "absorption_of_a_small_sphere_in_water_um2_per_um3": {"400 to 700 nm": 21, "700 to 1350 nm": 4.5}, "mean_interband_ε2_from_800_to_2500_nm": 35}, "structure": {"cell": {"a": 8.713, "c": 12.443}, "sites": [["Sr", "6c", 0, 0, 0.3429], ["Pd", "6c", 0, 0, 0.1042], ["Cu", "9d", 0.5, 0, 0.5], ["Cu", "18f", 0.2888, 0, 0], ["Cu", "18h", 0.1648, 0.8352, 0.1778]], "relaxed_in": "r²SCAN", "starting_structure": "a calculated one from the Alexandria database"}, "ground_state": {"method": "r²SCAN", "program": "dft", "energy_above_hull_meV_per_atom": 44, "magnetic_order": "none"}, "notes_on_the_results": {"notes": ["The free electrons' plasma energy is 4.95 eV (4.6 across c and 5.5 along c). The plasmon is given for light polarised along c, where the crystal conducts best. That polarisation's ε₁ first rises through zero at 7.30 eV, but with an ε₂ of 2.1 that is too damped to count as a plasmon. With such a loss a zero counts only if its width is under a fifth of its energy, and this one's width is more than that energy. The lowest zero that is sharp, or has little loss, is the plasmon at 7.70 eV. By axis, the lowest plasmons are: 7.41 eV across c and 7.70 eV (a zero at 7.30 eV is too damped) along c.", "For light polarised along c, the ε₂ of the transitions between bands is already over 1 at 0.3 eV, the lowest energy that is looked at, so no onset is given. A clear window, in which it stays under 1 just above the plasmon, is looked for only where the plasmon lies under 5 eV.", "At 633 nm, depending on the polarisation, it reflects 65% across c and 57% along c, a contrast of 8 points.", "The absorption of a small sphere of it in water has no strong, clear peak between 0.5 and 5 eV, but rises to 116 μm² per μm³ by 5 eV. The sphere's plasmon needs ε₁ near −3.5 and a small ε₂.", "From 7.57 eV to 7.69 eV, ε₁ is negative for one polarisation and positive for another, and that is the widest of several such stretches. But to count as hyperbolic it has to be larger in size than ε₂ in both, and no such range is 0.05 eV wide. Within that stretch it comes nearest at 7.64 eV, where ε is 0.11 + 2.0i across c and −0.01 + 2.0i along c."]}, "run_times": {"this_property": ["r²SCAN single point with independent-particle optics (19 atoms, 256 k-points, 276 bands, k·p interpolation between the k-points): 6.4 min on 4 vCPUs (Intel Xeon)."]}}